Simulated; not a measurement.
{"formula": "Sc4Rh7P6", "space_group": "Im-3m", "property": "optical response and colour of a metal", "method": {"name": "r²SCAN", "program": "dft", "known_error": "In our tests on 21 metals, its reflectance near 633 nm missed the measured one by 4 percentage points in the median, but by 19 to 28 in copper, TiN and AuAl₂, and in an earlier test by 38 in VN."}, "notes": ["The spectrum is that of independent particles, without local fields or spin–orbit coupling. The free electrons' damping isn't calculated, but taken as 0.1 eV. The transitions between bands are smeared by 0.1 eV, and their lifetimes, which would smooth peaks and dips, are left out.", "A reflectance is a flat surface's at normal incidence, and the colour is that of its mirror reflection in daylight. They and ε are means over polarisations. The film is free-standing and has that mean ε, and the sunlight is AM1.5G. The sphere is far smaller than the wavelength, and a value for a range is a mean over photon energy. The dip is the lowest clear local minimum from 390 to 750 nm, and its place is only rough.", "The lowest plasmon is taken as the first energy at which ε₁ rises through zero with an ε₂ under 2, or under 5 if that zero is sharp. The strongest peak of energy loss can lie far higher. Over 8 eV ε₁ often grazes zero, so the plasmon can be many eV wide, and another zero could have counted. Its energy hasn't been tested against measurement."], "values": {"unscreened_plasma_energy_of_free_electrons_eV": 2.89, "lowest_plasmon_eV": 19.67, "interband_onset_eV": null, "reflectance_percent": {"450 nm": 47, "550 nm": 53, "633 nm": 44, "650 nm": 47}, "permittivity_at_633_nm": {"ε1": 6.8, "ε2": 15}, "dip_in_reflectance": {"wavelength_nm": 620, "reflectance_percent": 43}, "interband_ε2": {"0.5 eV": 15, "0.75 eV": 11, "1 eV": 32, "1.25 eV": 22, "1.5 eV": 28, "2 eV": 15, "3 eV": 15, "5 eV": 8.9}, "colour_CIELAB": {"L*": 76, "a*": -7, "b*": 2, "C*": 7}, "sunlight_absorbed_by_an_opaque_piece_percent": 49, "daylight_through_a_10_nm_film_percent": 21, "absorption_of_a_small_sphere_in_water_um2_per_um3": {"400 to 700 nm": 12, "700 to 1350 nm": 4.2}, "mean_interband_ε2_from_800_to_2500_nm": 22}, "structure": {"cell": {"a": 7.928}, "sites": [["Sc", "8c", 0.25, 0.25, 0.25], ["Rh", "2a", 0, 0, 0], ["Rh", "12d", 0.25, 0, 0.5], ["P", "12e", 0.3193, 0, 0]], "relaxed_in": "r²SCAN", "starting_structure": "a calculated one from the Alexandria database"}, "ground_state": {"method": "r²SCAN", "program": "dft", "energy_above_hull_meV_per_atom": 47, "magnetic_order": "none"}, "notes_on_the_results": {"notes": ["The mean ε₁ first rises through zero at 0.60 eV, but with an ε₂ of 13 that is too damped to count as a plasmon. The lowest zero that is sharp, or has little loss, is the plasmon at 19.67 eV.", "Up to 8 eV, the mean ε₂ of the transitions between bands has local peaks of 32 at 1.0 eV, 25 at 2.3 eV and 17 at 4.3 eV. It is already over 1 at 0.3 eV, the lowest energy that is looked at, so no onset is given. A clear window, in which it stays under 1 just above the plasmon, is looked for only where the plasmon lies under 5 eV.", "Between 0.5 and 5 eV, a small sphere of it in water absorbs with its most prominent peak at 1.92 eV, where its cross-section for each volume is 9.5 μm² per μm³ and ε is 5.7 + 17i. By 5 eV that cross-section has risen further, to 59. The sphere's plasmon needs ε₁ near −3.5 and a small ε₂."]}, "run_times": {"this_property": ["r²SCAN single point with independent-particle optics (17 atoms, 7×7×7 k-mesh, 230 bands, k·p interpolation between the k-points): 96 s on 4 vCPUs (Intel Xeon)."]}}